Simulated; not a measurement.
{"formula": "ThS2Br2", "space_group": "C2/m", "property": "electric field gradients and quadrupole couplings", "method": {"name": "r²SCAN+rVV10", "program": "dft", "known_error": "In our tests on 74 crystals, 83 quadrupole couplings of various elements lay typically 10% from the measured ones, and within 25% four times in five, though small ones can be far off."}, "notes": ["The gradients are for atoms at rest. Vzz is the tensor's principal value of largest size. A coupling is the size of eQVzz/h, for the isotope's tabulated quadrupole moment Q (Stone, IAEA, INDC(NDS)-0833, 2021). A site's number counts its element's sites in the structure's order.", "Spin–orbit coupling is left out, which can move the gradients at and beside Th. In our tests it moved some heavy elements' by next to nothing, and Bi's in Bi₂Se₃ by over half.", "We haven't compared a gradient at Th with measurement, so the known error doesn't cover it.", "The remaining notes are on the crystal's structure and ground state.", "The gap in r²SCAN+rVV10 is typically 20 to 30% too narrow, by our tests."], "values": {"sites": {"Th": {"Vzz_1e21_V_per_m2": 7.3, "asymmetry": 0.24, "isotope": "229Th", "quadrupole_coupling_size_MHz": 549, "highest_NQR_line_MHz": 163}, "S1": {"Vzz_1e21_V_per_m2": 24.2, "asymmetry": 0.04, "isotope": "33S", "quadrupole_coupling_size_MHz": 40.6, "highest_NQR_line_MHz": 20.3}, "S2": {"Vzz_1e21_V_per_m2": 24.5, "asymmetry": 0.03, "isotope": "33S", "quadrupole_coupling_size_MHz": 41.1, "highest_NQR_line_MHz": 20.5}, "Br": {"Vzz_1e21_V_per_m2": -9.21, "asymmetry": 0.74, "Vzz_axis": "at 88° to its shortest bond (to Th)", "isotope": "79Br", "quadrupole_coupling_size_MHz": 68.7, "highest_NQR_line_MHz": 37.4}}}, "structure": {"cell": {"a": 7.179, "b": 13.245, "c": 7.047, "beta": 111.23}, "sites": [["Th", "4g", 0, 0.1442, 0], ["S", "4i", 0.1327, 0, 0.3176], ["S", "4i", 0.3114, 0, 0.1406], ["Br", "8j", 0.2376, 0.1995, 0.7456]], "relaxed_in": "r²SCAN+rVV10", "starting_structure": "a calculated one, made by putting other elements into a structure from the Materials Project or the Crystallography Open Database and relaxing it with the learned potential PET-OMat"}, "ground_state": {"method": "r²SCAN+rVV10", "program": "dft", "energy_above_hull_meV_per_atom": 39, "magnetic_order": "none"}, "notes_on_the_results": {"notes": ["By Löwdin's projections, Br's p orbital along the axis of Vzz holds 1.85 electrons, and the two across it 1.73 each on average. These counts move charge from anions to cations, so they compare only between sites with like neighbours, and to about 0.03 electron. In our tests an imbalance of under 0.2 electron followed the gradient poorly."]}, "run_times": {"this_property": ["r²SCAN+rVV10 single point with electric field gradients (10 atoms, 135 k-points): 9 s on 16 vCPUs (AMD EPYC).", "r²SCAN+rVV10 single point (10 atoms, 135 k-points): 11 s on 16 vCPUs (Intel Xeon).", "Together these used 5.3 vCPU-minutes."]}}